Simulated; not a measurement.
{"formula": "CaYCuTe2Se", "space_group": "Cmcm", "property": "Seebeck coefficient against doping and temperature", "of": {"carriers": "electrons"}, "method": {"name": "Boltzmann equation at a constant relaxation time, on HSE06's bands with spin–orbit coupling, as our own script fitted them to its levels and r²SCAN's", "program": "The DFT code and BoltzTraP2 26.3.1", "known_error": "In our tests on 16 doped crystals with gaps under 1 eV in r²SCAN, it missed 66 measured coefficients by 20 μV/K in the median, and nine in ten by under 70. Our checks add no k-points between the lines that a note describes, so a value can occasionally be off by several times what they show, above all where many bands cross near an edge, as in a supercell."}, "notes": ["Each mass is that of one parabolic band with as many electrons and the same conductivity or Seebeck coefficient.", "The values without an axis are for grains of all orientations side by side.", "While one sign of carrier conducts, the coefficient depends on how the relaxation time changes with energy, and not on its length. The second set of values has scattering in proportion to the density of states, which in doped crystals missed measurements by more, nearly always falling short, and sometimes had the wrong sign.", "The highest power factor is sought among the dopings of 10¹⁷ to 10²¹ per cm³ that give the coefficient the carriers' own sign, and leave the Fermi level within 0.5 eV of the gap.", "Doping only moves the Fermi level in the static crystal's bands, which is crude at 10²¹ per cm³. Phonon drag and polarons are left out, and whether the crystal can be so doped or so heated isn't calculated.", "The remaining notes are on the crystal's structure and ground state.", "r²SCAN+rVV10 puts Cu's and Ag's filled d levels too high, so such a compound's gap is typically 0.6 to 1.1 eV too narrow, and can close.", "With spin–orbit coupling a gap in r²SCAN+rVV10 is usually too narrow, so it needn't be nearer the real one than the gap without."], "caution": "Some of these results are doubtful; see the notes after them.", "structure": {"cell": {"a": 4.175, "b": 13.958, "c": 10.667}, "sites": [["Ca", "4c", 0, 0.2668, 0.25], ["Y", "4a", 0, 0, 0], ["Cu", "4c", 0, 0.5219, 0.25], ["Te", "8f", 0, 0.3513, 0.5694], ["Se", "4c", 0, 0.9219, 0.25]], "relaxed_in": "r²SCAN+rVV10", "starting_structure": "a calculated one from the Open Quantum Materials Database"}, "values": {"net_doping_per_cm3": [1e+18, 1e+19, 1e+20, 1e+21], "seebeck_coefficient_microvolt_per_K": {"300 K": [-423, -230, -76, null], "600 K": [-512, -315, -138, null], "900 K": [-556, -370, -184, -61]}, "seebeck_coefficient_with_scattering_by_density_of_states_microvolt_per_K": {"300 K": [-383, -192, -49, null], "600 K": [-465, -269, -95, null], "900 K": [-501, -316, -131, -22]}, "seebeck_coefficient_by_axis_microvolt_per_K": {"a": {"300 K": [-422, -228, -76, null], "600 K": [-512, -316, -140, null], "900 K": [-563, -374, -190, -72]}, "b": {"300 K": [-430, -237, -79, null], "600 K": [-515, -319, -136, null], "900 K": [-550, -365, -174, -29]}, "c": {"300 K": [-420, -227, -74, null], "600 K": [-506, -310, -132, null], "900 K": [-544, -362, -176, -51]}}, "conductivity_over_relaxation_time_1e18_per_ohm_m_s": {"300 K": [0.055, 0.55, 5.3, null], "600 K": [0.054, 0.53, 5.2, null], "900 K": [0.052, 0.51, 5.0, 39]}, "conductivity_over_relaxation_time_by_axis_1e18_per_ohm_m_s": {"a": {"300 K": [0.095, 0.94, 9.0, null], "600 K": [0.092, 0.91, 8.8, null], "900 K": [0.09, 0.89, 8.7, 79]}, "b": {"300 K": [0.038, 0.39, 4.1, null], "600 K": [0.039, 0.39, 3.9, null], "900 K": [0.038, 0.38, 3.7, 20]}, "c": {"300 K": [0.031, 0.31, 2.9, null], "600 K": [0.03, 0.29, 2.8, null], "900 K": [0.028, 0.28, 2.6, 18]}}, "undoped_seebeck_coefficient_microvolt_per_K": {"600 K": 20, "900 K": -28}, "undoped_seebeck_coefficient_with_scattering_by_density_of_states_microvolt_per_K": {"600 K": 218, "900 K": 29}, "undoped_seebeck_coefficient_by_axis_microvolt_per_K": {"a": {"600 K": -191, "900 K": -157}, "b": {"600 K": 81, "900 K": 70}, "c": {"600 K": 328, "900 K": 132}}, "undoped_conductivity_over_relaxation_time_1e18_per_ohm_m_s": {"600 K": 0.00017, "900 K": 0.0082}, "undoped_conductivity_over_relaxation_time_by_axis_1e18_per_ohm_m_s": {"a": {"600 K": 0.00024, "900 K": 0.012}, "b": {"600 K": 0.00013, "900 K": 0.0067}, "c": {"600 K": 0.00014, "900 K": 0.0057}}, "undoped_carriers_of_each_sign_per_cm3": {"600 K": 1500000000000000.0, "900 K": 8.2e+16}, "fermi_level_above_the_conduction_band_bottom_eV": {"300 K": [-0.06, 0.0, 0.13, null], "600 K": [-0.18, -0.05, 0.11, null], "900 K": [-0.32, -0.14, 0.08, 0.5]}, "conductivity_mass_in_electron_masses": {"300 K": [0.51, 0.51, 0.53, null], "600 K": [0.53, 0.53, 0.54, null], "900 K": [0.55, 0.55, 0.56, 0.72]}, "seebeck_mass_in_electron_masses": {"300 K": [0.58, 0.58, 0.57, null], "600 K": [0.58, 0.58, 0.58, null], "900 K": [0.59, 0.59, 0.6, 0.69]}, "highest_power_factor_over_relaxation_time_1e10_W_per_m_K2_s": {"300 K": 3.5, "600 K": 9.8, "900 K": 18}, "doping_at_that_power_factor_per_cm3": {"300 K": 4e+19, "600 K": 1e+20, "900 K": 2e+20}, "seebeck_coefficient_at_that_power_factor_microvolt_per_K": {"300 K": -135, "600 K": -133, "900 K": -126}, "gap_of_these_bands_eV": 1.01}, "ground_state": {"method": "r²SCAN+rVV10", "program": "dft", "energy_above_hull_meV_per_atom": 36, "magnetic_order": "none"}, "notes_on_the_results": {"notes": ["The bands are r²SCAN's, corrected by a fit to HSE06's own levels at 36 k-points. Near the edges the fit misses a point that is left out of it by about 5 meV, on average.", "The bands have a gap of 1.01 eV, against a gap of 0.68 eV in r²SCAN with spin–orbit coupling.", "Within 0.3 eV of their bottom, the conduction bands have minima at the zone-boundary point k = (0, 1, 0) (one valley). Here k is in the reciprocal axes of the conventional cell. Valleys with a barrier of under 15 meV between them count as one. Where two bands cross, the interpolation can make the crossing look like a valley.", "The sums count the calculated bands' states within 1.2 eV of the band edges, with BoltzTraP2's limit on the Fermi function's argument (fd._FD_XMAX) set to 60. For the second set, our script finds the mean squared velocity at each energy in bins of 0.005 meV, on up to eight randomly shifted k-meshes.", "BoltzTraP2 interpolated the bands from 360 k-points that symmetry leaves distinct, and misses further points near the edges by about 1 meV. The crystal's lattice planes lie up to 10.7 Å apart, so each k-point near a band edge was put on a line of 12 across the zone, at right angles to those planes. As a check, the sums were repeated with lines of half as many, and with a Fourier series that is smoother from one line to the next, each time with other random shifts. That changes the given tables of Seebeck coefficients and conductivities by 3% or less, with a coefficient's size taken as at least 86 μV/K and at most 500.", "The undoped crystal's own electrons and holes change the coefficient by 10 μV/K or more up to 10¹⁸ per cm³ at 900 K, and the second set's often at heavier doping and lower temperature too. Those values hang on the gap, and on giving electrons and holes the same relaxation time.", "The undoped values hang on the gap, and the coefficient above all on the assumption that electrons and holes have the same relaxation time. At 900 K the two sets disagree even in its sign, so the bands alone don't settle it. At 600 and 900 K they hold only for a perfect crystal, since a real one's defects can outnumber so few carriers. At 300 K so few carriers cross the gap that they aren't given.", "A null Seebeck coefficient at one doping is where the Fermi level would lie over 0.5 eV beyond the gap, which wasn't calculated."]}, "run_times": {"this_property": ["r²SCAN single point, 2 runs (12 atoms): 14 s (48 k-points) and 23 s (144 k-points) on 4 vCPUs (AMD EPYC).", "r²SCAN single point with band energies (12 atoms, 96 k-points, bands at 99 k-points): 18 s on 16 vCPUs (AMD EPYC).", "r²SCAN single point with band energies (12 atoms, 96 k-points, bands at 8 k-points): 20 s on 4 vCPUs (AMD EPYC).", "r²SCAN+SOC single point with band energies, 6 runs (12 atoms, 81 k-points): from 10 s (bands at 6 k-points) to 72 s (bands at 48 k-points) on 16 vCPUs, summing to 3.9 min.", "Gaussian-process model of a hybrid's correction to the bands, 3 runs: 1 s each on 4 vCPUs (AMD EPYC), summing to 3 s.", "HSE06+SOC single point with band energies, 3 runs (12 atoms, 12 k-points, light settings): from 77 s (bands at 9 k-points) to 1.7 min (bands at 12 k-points) on 32 vCPUs (Intel Xeon), summing to 4.3 min.", "r²SCAN+SOC single point with band energies, 3 runs (12 atoms, 81 k-points): from 1.9 min (bands at 66 k-points) to 2.1 min (bands at 67 k-points) on 16 vCPUs (Intel Xeon), summing to 6.1 min.", "BoltzTraP2, band interpolation and Boltzmann transport, 3 runs (12 atoms, 6 bands): from 7 s (262 irreducible k-points) to 9 s (360 irreducible k-points) on 4 vCPUs (AMD EPYC), summing to 23 s.", "BoltzTraP2, band interpolation and search for valleys (12 atoms, 6 bands, 167 irreducible k-points): 3 s on 4 vCPUs (AMD EPYC).", "Together these used 5.1 vCPU-hours."]}}